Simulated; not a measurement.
{"formula": "NaY2RuO6", "space_group": "P2_1/c", "property": "electric field gradients and quadrupole couplings", "method": {"name": "r²SCAN", "program": "dft", "known_error": "In our tests on 74 crystals, none a known magnet or with a U, 83 quadrupole couplings lay typically 10% from the measured ones, but small ones can be far off, and in four salts with nearly degenerate d orbitals Fe's Mössbauer splittings were mostly 1.6 to 3 times too large."}, "notes": ["The gradients are for atoms at rest. Vzz is the tensor's principal value of largest size. A coupling is the size of eQVzz/h, for the isotope's tabulated quadrupole moment Q (Stone, IAEA, INDC(NDS)-0833, 2021). A site's number counts its element's sites in the structure's order.", "The gradients are those of the magnetic state, whose order, uneven filling of the orbitals or slight distortion can give a site a gradient or an asymmetry that the structure's symmetry forbids. Where it makes a site's atoms differ, the largest is given. An NQR line leaves out the hyperfine field of that order, which would split it.", "The remaining notes are on the crystal's structure and ground state.", "r²SCAN can choose the wrong magnetic order, or give one to a crystal that really has none."], "caution": "Some of these results are doubtful; see the notes after them.", "structure": {"cell": {"a": 5.364, "b": 5.777, "c": 9.367, "beta": 123.29}, "sites": [["Na", "2a", 0, 0, 0], ["Y", "4e", 0.217, 0.0729, 0.7419], ["Ru", "2d", 0.5, 0, 0.5], ["O", "4e", 0.1484, 0.1726, 0.4452], ["O", "4e", 0.2543, 0.718, 0.4161], ["O", "4e", 0.4105, 0.0681, 0.2719]], "relaxed_in": "r²SCAN", "starting_structure": "a calculated one from the Open Quantum Materials Database"}, "values": {"sites": {"Na": {"Vzz_1e21_V_per_m2": -0.68, "asymmetry": 0.7, "Vzz_axis": "at 18° to its shortest bond (to O)", "isotope": "23Na", "quadrupole_coupling_size_MHz": 1.72, "highest_NQR_line_MHz": 0.927}, "Y": {"Vzz_1e21_V_per_m2": -9.91, "asymmetry": 0.92}, "Ru": {"Vzz_1e21_V_per_m2": 2.39, "asymmetry": 0.99, "isotope": "101Ru", "quadrupole_coupling_size_MHz": 26.6, "highest_NQR_line_MHz": 7.03}, "O1": {"Vzz_1e21_V_per_m2": 4.58, "asymmetry": 0.72, "isotope": "17O", "quadrupole_coupling_size_MHz": 2.84, "highest_NQR_line_MHz": 0.785}, "O2": {"Vzz_1e21_V_per_m2": 6.2, "asymmetry": 0.56, "isotope": "17O", "quadrupole_coupling_size_MHz": 3.84, "highest_NQR_line_MHz": 1.09}, "O3": {"Vzz_1e21_V_per_m2": 5.96, "asymmetry": 0.24, "isotope": "17O", "quadrupole_coupling_size_MHz": 3.69, "highest_NQR_line_MHz": 1.09}}}, "ground_state": {"method": "r²SCAN", "program": "dft", "energy_above_hull_meV_per_atom": 12, "magnetic_order": "antiferromagnetic"}, "notes_on_the_results": {"notes": ["Where the asymmetry is near 1, Vzz's sign and axis say little.", "The remaining notes are on the crystal's structure and ground state.", "Without a U, the gap in r²SCAN of a compound with moments on an open d shell can be several times too narrow.", "The ground state leaves out spin–orbit coupling, which is strong on Ru, and can change or remove the moments, and with them the order and any gap."]}, "run_times": {"this_property": ["r²SCAN single point with electric field gradients (20 atoms, 160 k-points, spin-polarised): 43 s on 16 vCPUs (Intel Xeon)."]}}